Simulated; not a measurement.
{"formula": "MgRh2Pt", "space_group": "Imma", "property": "plasma frequency and Fermi velocity", "method": {"name": "r²SCAN", "program": "The DFT code and BoltzTraP2 26.3.1", "known_error": "In our tests on 28 metals, its plasma frequencies missed the measured ones by 13% in the median and were mostly too high, most of all in the magnets Fe and FeSn, at 1.7 and 2.6 times the measured."}, "notes": ["BoltzTraP2 interpolated the bands from 1963 irreducible k-points. The sums over the Fermi surface are at 300 K, without spin–orbit coupling. The plasma frequency is Drude's, unscreened. All electrons are taken to have one mean free path λ, which isn't calculated. Correlations that make electrons heavier are left out."], "values": {"plasma_frequency_eV": 6.2, "rms_fermi_velocity_1e5_m_per_s": 5.06, "resistivity_times_mean_free_path_1e-16_ohm_m2": 7.1, "lowest_plasma_frequency_eV": 5.39, "highest_plasma_frequency_eV": 7.11, "resistivity_times_mean_free_path_along_best_axis_1e-16_ohm_m2": 5.65, "resistivity_times_mean_free_path_along_worst_axis_1e-16_ohm_m2": 9.18}, "structure": {"cell": {"a": 5.546, "b": 7.589, "c": 5.497}, "sites": [["Mg", "4c", 0.25, 0.25, 0.25], ["Rh", "4a", 0, 0, 0], ["Rh", "4d", 0.25, 0.25, 0.75], ["Pt", "4b", 0, 0, 0.5]], "relaxed_in": "r²SCAN", "starting_structure": "a calculated one from the Alexandria database"}, "ground_state": {"method": "r²SCAN", "program": "dft", "energy_above_hull_meV_per_atom": 59, "magnetic_order": "none"}, "notes_on_the_results": {"notes": ["The plasma frequency is 7.11 eV along a, 5.99 along c and 5.39 along b, with a root mean square of 6.20. On their own k-mesh, these sums have 0.83 states per eV and atom at the Fermi level.", "The resistivity times λ is 5.65 × 10⁻¹⁶ Ω m² along a, 7.34 along c and 9.18 along b, with a harmonic mean of 7.10."]}, "run_times": {"this_property": ["r²SCAN single point with band energies (8 atoms, 7×7×7 k-mesh, bands at 110 k-points): 15 s on 4 vCPUs (AMD EPYC).", "r²SCAN single point with band energies, 7 runs (8 atoms, 7×7×7 k-mesh): from 7 s (bands at 320 k-points) to 32 s (bands at 982 k-points) on 16 vCPUs, summing to 2.5 min.", "BoltzTraP2, band interpolation and Boltzmann transport, 4 runs (8 atoms, 12 bands): from 10 s (110 irreducible k-points) to 25 s (1,963 irreducible k-points) on 4 vCPUs (AMD EPYC), summing to 57 s.", "Together these used 45 vCPU-minutes."]}}